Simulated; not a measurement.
{"what": "One Cl atom of 5 eV hits bare Si(100), with buckled dimers (p(2×2)), after adding 13.5 F per nm², along the normal, as an ion from a plasma would", "aimed_at": "point 1 of an evenly scattered sequence", "series": "Other records change one of the energy, the projectile, the angle, the aim and the surface.", "method": "Born–Oppenheimer dynamics on r²SCAN forces from plane-wave PAW DFT in VASP, at a cutoff of 400 eV, with the PAW files Si_GW, H_GW, F_GW_new and Cl_h, the Γ point, Gaussian smearing of 0.08 eV and no dipole correction. Our script moved the atoms by velocity Verlet, with a varying time step. The slab was relaxed in r²SCAN, to forces of 0.04 eV/Å, and starts at rest, with no thermal or zero-point motion. The Cl arrives as a neutral atom with 5 eV far from the surface, and stands for an ion that has been neutralised on its way in. It starts spin-polarised, and the total spin is free to change. The atoms at the slab's back are on weak springs, with friction and a mass of at least 16 daltons, so that they take up the shock as a deep solid would. Atoms over 6.1 Å to the side of the first contact have a weaker friction, which takes up what would have spread sideways, unless the projectile has touched them or they're off their sites. Spin-polarised states are tried as atoms come loose. They're also tried every 70 steps while a bond is broken. From 89 fs on, up to 32 more trials come every four steps while a recoil of B, C, N, O, S, Se, Mo or W that has been torn from its bonds has no moment, or has come back with a high spin (when a lower one is tried), and up to 20 of them every ten steps while a bond is broken and there's no spin. A torn recoil counts as loose. If a trial's state is lower, and the atom or group that gains the moment is loose, that gets the difference back as motion, having been pulled back by too high a state. Otherwise the difference is lost. Whatever comes clear of the slab is taken out of the cell, and its energy is corrected for the rest of its way by calculating it and the slab apart. The run ends 60 fs after the last atom had 1 eV or was on its way out, or at a limit of time or steps. It goes on for up to 510 fs after the hardest collision while a halogen, or a projectile heavier than He, is driven in and most of the energy is potential, since it may then rebound. If a bond has changed, an atom other than H is over 2 Å from its place, or the slab has gained or lost an atom, it's then relaxed with its back held, which is a sudden quench.", "surface": "The slab was cut from the bulk crystal, with 7 atomic layers and an H-capped back. The lowest 2 layers and their H are held. The p(2×2) buckling stands in for the real face's closely related c(4×2). The modified layer is the lowest of 15,369 structures that a search on learned potentials tried, of which r²SCAN+rVV10 in our DFT code relaxed and ranked the best. It needn't be the form that a plasma leaves. For this impact it was repeated sideways, to 2 times the area. The cell is Si₁₁₂F₃₂H₃₂, over 236 Å², and 10.9 Å thick. Here only 64 atoms count as its back, and the rest are free. Before the impact, as judged by distance, 32 of the cell's 32 F atoms are already bonded to the host (as 4 SiF, 8 SiF₂ and 4 SiF₃).", "known_errors": "This is one trajectory, and no yield or mean. The first collision changes smoothly with the aim and the energy, but what leaves and what damage stays can change wholly with a shift of a few tenths of an Å, as a real surface's vibrations would bring. The surface is undamaged, where one under a plasma is soon disordered. The electrons stay in their ground state, so an ion's neutralisation energy and any heating of the electrons are left out. The usual cells' sizes and frictions were tested with the learned potential NEP89 and a ZBL repulsion, on 780 impacts of Ar at 25 to 75 eV on 13 surfaces, against cells of about 800 to 1,500 atoms, which for the amorphous ones were wider but no deeper. The projectile's fate was the same in 97%, and the energy that it kept differed by a mean 0.4% of the impact's. Where either cell lost an atom off its top, both lost as many in about 70%. The counts of broken bonds differed by 28% of their mean. This sort of impact hasn't been checked against measurements.", "doubts": ["Some of these results are doubtful; see the notes after them."], "depths": "Depths count down from the host's top, which is the highest atom of its own elements in the slab at rest, outside any loose molecule, and are negative above that. Bonds are judged by distance.", "first_atoms_near_the_line_of_flight_in_r²SCAN": [{"atom": "F", "depth_Å": -0.98, "off_the_line_by_Å": 0.72, "bonded_to": "1 Si", "its_shortest_bond_Å": 1.6, "Bader_charge_e": -0.84}, {"atom": "Si", "depth_Å": 0.19, "off_the_line_by_Å": 1.81, "bonded_to": "3 Si and 1 F", "its_shortest_bond_Å": 1.6, "Bader_charge_e": 0.87}, {"atom": "F", "depth_Å": 0.81, "off_the_line_by_Å": 1.44, "bonded_to": "1 Si", "its_shortest_bond_Å": 1.62, "Bader_charge_e": -0.86}, {"atom": "Si", "depth_Å": 2.35, "off_the_line_by_Å": 1.8, "bonded_to": "4 Si", "its_shortest_bond_Å": 2.33}], "outcome_in_r²SCAN": "The Cl is reflected, and keeps 0.11 eV (2.2% of its energy). Nothing else leaves within 329 fs. No bond is left broken or new.", "the_trajectory_in_r²SCAN": {"fs": 329, "steps": 122, "the_projectile's_greatest_depth_Å": -1.83, "its_closest_approaches_Å": {"F": 1.78, "Si": 3.24}, "what_came_clear": [{"what": "Cl", "through": "the top", "clear_after_fs": 269, "kinetic_energy_far_away_eV": 0.11, "degrees_from_the_normal": 52, "turned_by_degrees": 128, "cost_of_the_rest_of_its_way_when_taken_out_eV": 0.19}], "greatest_kinetic_energy_of_one_of_the_slab's_atoms_eV": {"Si": {"in_the_trajectory": 1.18, "from_a_head-on_collision_of_two_free_atoms": 4.93}, "F": {"in_the_trajectory": 1.36, "from_a_head-on_collision_of_two_free_atoms": 4.54}}, "where_the_energy_is_at_the_end_eV": {"the_motion_of_all_that_left": 0.11, "the_motion_of_all_that_stayed": 2.14, "potential_energy": 1.98, "taken_up_by_friction": 0.94, "lost_by_the_total's_error": -0.19}, "some_steps": {"columns": ["fs", "the projectile's depth, Å", "its kinetic energy, eV", "its nearest atom, Å", "the slab's kinetic energy, eV", "the potential energy, eV"], "rows": [[1.3, -4.16, 5.11, "F 3.26", 0.0, -0.11], [13.2, -3.53, 5.09, "F 2.65", 0.0, -0.07], [25.2, -2.91, 4.54, "F 2.08", 0.03, 0.44], [38.1, -2.37, 1.92, "F 1.78", 0.97, 2.14], [42.5, -2.25, 1.25, "F 1.83", 1.68, 2.1], [72.0, -1.94, 0.67, "F 2.67", 1.95, 2.44], [113.3, -1.83, 0.2, "F 2.61", 1.22, 3.65], [155.3, -1.96, 0.14, "F 2.83", 1.95, 2.92], [197.3, -2.29, 0.24, "F 2.82", 2.78, 1.87], [239.3, -2.76, 0.32, "F 3.16", 2.37, 2.09], [281.3, null, null, null, 1.85, 2.59], [323.3, null, null, null, 2.13, 2.05]]}}, "the_hardest_collision": {"about": "The step with the greatest force on the projectile, before anything had left. Its potential energy counts from the slab at rest and the projectile far away, and is a single point in each method on r²SCAN's structures. ", "fs": 38.1, "depth_Å": -2.37, "nearest_atom": "F", "distance_Å": 1.78, "r²SCAN_force_eV_per_Å": 8.2, "the_projectile's_kinetic_energy_eV": 1.92, "potential_energy_eV": {"r²SCAN": 2.15, "r²SCAN+rVV10": 2.04, "PBEsol": 1.87, "RPBE": 2.41}, "the_methods'_spread": "0.54 eV, which is 11% of the impact's energy"}, "starting_structure": {"about": "36 atoms at and beneath the first contact, relaxed in r²SCAN. All places are in Cartesian Å, with x and y from the aim, and z from the host's top. The line of flight crosses x = y = 0 at z = 2.95.", "cell": [[10.872, 10.872, 0.0], [-10.872, 10.872, 0.0], [0.0, 0.0, 24.9]], "r²SCAN_gap_on_these_k-points_eV": 1.62, "atoms": ["F 0.38 0.60 0.98", "F -2.54 -1.67 0.95", "F 3.35 3.50 0.78", "F 3.62 0.01 0.70", "F 1.20 4.84 0.59", "F 1.09 -2.90 0.53", "F -4.49 2.67 0.50", "F -1.41 4.64 0.39", "F 4.21 -2.55 0.37", "F -4.62 -0.41 0.35", "Si 1.97 3.58 0.00", "Si 1.03 1.49 -0.19", "Si -3.22 -0.88 -0.23", "F -2.96 -4.29 -0.22", "F -2.40 0.46 -0.53", "F 3.19 -4.66 -0.55", "Si 3.11 0.36 -0.78", "F -0.44 -1.37 -0.81", "Si -1.97 -5.40 -0.85", "Si 0.69 -2.52 -0.96", "Si -4.84 2.99 -1.02", "Si 4.85 1.30 -2.12", "Si -0.44 -4.18 -2.14", "Si 2.34 -1.38 -2.16", "Si -3.13 4.01 -2.23", "Si -3.62 -1.88 -2.29", "Si 0.19 1.79 -2.35", "Si 1.89 3.54 -2.37", "Si -4.59 -0.07 -3.47", "Si -1.69 2.68 -3.48", "Si -1.81 -2.81 -3.51", "Si 3.74 -2.72 -3.51", "Si 1.02 -0.02 -3.59", "Si 3.64 2.65 -3.61", "Si -0.45 -1.38 -4.83", "Si 2.35 1.28 -5.00"]}, "notes_on_the_results": {"doubts": ["The total energy rose by up to 0.19 eV (4% of the impact's energy)."]}, "run_times": ["r²SCAN relaxation in VASP (176 atoms): 3,871 s on 32 vCPUs (AMD EPYC).", "single points of a free atom or molecule in VASP, in several spin states (r²SCAN) (1 atoms): 28 s on 16 vCPUs (AMD EPYC).", "a leg of a r²SCAN trajectory in VASP, 11 runs (177 atoms): 3,799 to 13,167 s each on 32 vCPUs (AMD EPYC).", "single points in VASP (r²SCAN, r²SCAN+rVV10, PBEsol, RPBE), 2 runs (176 to 177 atoms): 600 to 1,101 s each on 32 vCPUs (AMD EPYC).", "single points of a free atom or molecule in VASP, in several spin states (r²SCAN, r²SCAN+rVV10, PBEsol, RPBE) (1 atoms): 68 s on 16 vCPUs (AMD EPYC).", "r²SCAN single point in VASP, with Bader's charges by critic2 (176 atoms): 1,008 s on 32 vCPUs (AMD EPYC)."]}